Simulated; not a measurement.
{"formula": "InTiSn2Cl8", "space_group": "P-1", "property": "relaxed structure and formation energy", "method": {"name": "r²SCAN+U+rVV10 (U = 1.4 eV on Ti)", "program": "dft", "known_error": "On oxides and halides with a U in our tests, it missed measured formation enthalpies by 0.03 eV per atom and volumes by 2% on average. Its competing phases and elements may have used any of our builds. Put on one zero, their energies agreed within 0.13 meV per atom in nine of ten, but about one magnetic run in fifty ended in another state."}, "notes": ["The values with spin–orbit coupling rest on a further run, with no atom moved and the spins started along c. All the others leave it out.", "The hull is built from a list of measured and predicted phases of these elements, in the same method. Most of those were relaxed by a learned potential and then loosely by DFT, which in a few left the potential's cell as it was.", "The energies of the metals with a U, and of O₂, F₂ and Cl₂, each have a shift that is fitted to measured formation enthalpies.", "A label such as Cl1 counts that element's sites, in the structure's order.", "The formation energy is relative to fcc In, Ti's fitted energy, grey Sn and Cl₂'s fitted energy.", "Our list of phases has no other structure of this formula, so none was compared.", "In our tests on five chlorides and bromides, the gap in r²SCAN with a U was up to 1.5 eV too narrow.", "r²SCAN+U+rVV10 can choose the wrong magnetic order, or give one to a crystal that really has none.", "A U can give moments to a compound with one d electron that really has none, as it does the metal SrVO₃, and VO₂, whose ions really pair."], "caution": "Some of these results are doubtful; see the notes after them.", "structure": {"cell": {"a": 6.076, "b": 6.394, "c": 8.883, "alpha": 88.43, "beta": 80.04, "gamma": 90.93}, "sites": [["In", "1a", 0, 0, 0], ["Ti", "1b", 0, 0, 0.5], ["Sn", "2i", 0.4979, 0.5192, 0.2516], ["Cl", "2i", 0.2199, 0.337, 0.4809], ["Cl", "2i", 0.231, 0.8757, 0.6693], ["Cl", "2i", 0.2561, 0.8686, 0.2734], ["Cl", "2i", 0.2387, 0.3941, 0.0749]], "relaxed_in": "r²SCAN+U+rVV10 (U = 1.4 eV on Ti)", "before_relaxation": {"source": "a calculated one from the Alexandria database", "space_group": "P-1", "cell": {"a": 6.546, "b": 6.628, "c": 8.725, "alpha": 89.38, "beta": 83.55, "gamma": 87.96}, "sites": [["In", "1a", 0, 0, 0], ["Ti", "1b", 0, 0, 0.5], ["Sn", "2i", 0.4599, 0.4926, 0.2599], ["Cl", "2i", 0.2089, 0.3074, 0.4804], ["Cl", "2i", 0.216, 0.866, 0.6801], ["Cl", "2i", 0.2278, 0.8441, 0.2813], ["Cl", "2i", 0.2741, 0.366, 0.0377]]}}, "values": {"formation_energy_eV_per_atom": -1.304, "energy_above_hull_meV_per_atom": 74, "band_gap_eV": 1.7, "gap_is_direct": false, "least_direct_gap_eV": 1.76, "density_g_per_cm3": 3.34, "volume_Å3_per_atom": 28.31, "magnetic_order": "ferromagnetic", "kind_of_order_is_decided_in_this_method": false, "net_moment_μB_per_formula_unit": 1.0, "formation_energy_with_spin_orbit_eV_per_atom": -1.298, "band_gap_with_spin_orbit_eV": 1.7, "dimensions_of_bonding": 2, "is_polar": false, "nearest_neighbours_Å": {"Ti–Cl": 2.36, "Sn–Cl": 2.54, "In–Cl": 3.03}, "neighbours": {"In": "6 Cl (2 at 3.03, 2 at 3.16 and 2 at 3.20 Å)", "Ti": "6 Cl (2 at 2.36 and 4 at 2.50 Å) [TiCl₆ octahedron]", "Sn": "6 Cl (3 at 2.54 to 2.69 and 3 at 3.09 to 3.30 Å)", "Cl1": "1 Ti at 2.50 Å and 2 Sn at 2.64 and 3.30 Å", "Cl2": "1 Ti at 2.36 Å, 1 In at 3.16 Å and 1 Sn at 3.17 Å", "Cl3": "1 Ti at 2.50 Å, 1 Sn at 2.69 Å (Ti–Cl–Sn 129°) and 1 In at 3.20 Å", "Cl4": "2 Sn at 2.54 and 3.09 Å and 1 In at 3.03 Å"}, "lowest_mixture_of_other_formulas": [{"formula": "InCl3", "space_group": "C2/m", "share_of_atoms": 0.333, "formation_energy_eV_per_atom": -1.377, "structure_is_by_analogy": true}, {"formula": "TiCl3", "space_group": "P-1", "share_of_atoms": 0.333, "formation_energy_eV_per_atom": -1.898, "structure_is_from": "the Materials Project"}, {"formula": "SnCl2", "space_group": "Pnma", "share_of_atoms": 0.25, "formation_energy_eV_per_atom": -1.144, "structure_is_from": "the Materials Project"}, {"formula": "Sn", "share_of_atoms": 0.083}], "energy_above_that_mixture_meV_per_atom": 74}, "notes_on_the_results": {"notes": ["DFT reaches this structure both by itself and after a learned potential has taken the relaxation's first steps. No distortion of lower symmetry was looked for, except any that an order of spins or orbitals brings, so the crystal may be unstable against one.", "Another state ties with parallel spins, which are shown by convention.", "The lowest orders that were compared lie within 1 meV per magnetic atom of each other, so in this method the crystal would order only below about 10 K, if at all, unless other pairs of spins couple more strongly.", "The crystal's relaxation moved far from the starting structure.", "Through its 6 Cl, In shares edges with 2 Ti, and corners with 8 Sn. Through its 6 Cl, Ti shares edges with 2 In, and corners with 8 Sn. Through its 6 Cl, Sn shares edges with 2 Sn, and corners with 4 In and 4 Ti.", "The strongest bonds, judged by their lengths, form layers, and the shortest contact between those is Sn–Cl at 3.09 Å.", "The magnetic order is undecided, since the lowest states are too close to rank with confidence.", "The gap depends on the order: in r²SCAN+U+rVV10 and on the same k-points, another state, with opposed spins and no net moment, has a gap that is 0.10 eV wider.", "Occupations of the d shells' natural orbitals, out of 1 for each spin, with U = 1.4 eV on Ti: Ti, majority 0.98, 0.29, 0.19, 0.13, 0.12 and minority 0.24, 0.19, 0.10 × 2, 0.06.", "The electrons with a U may settle in several states, and this is the lowest that a search found in this cell.", "The band gap is indirect, from the zone-boundary point k = (0, 0.5, 0.5) to a point near k = (0.38, −0.14, 0.5). Both edges of the gap belong to the majority spin. The least direct gap within one spin lies at the zone-boundary point k = (0, 0.5, 0.5). Here k is in the reciprocal axes of the conventional cell."]}, "run_times": {"relaxation_and_ground_state": ["The learned potential PET-MAD, first guess at the structure, which DFT may not use (12 atoms): 15 s on 4 vCPUs (AMD EPYC).", "r²SCAN+U+rVV10 single point, 21 runs (spin-polarised): from 6 s (12 atoms, 24 k-points, light settings) to 27 s (24 atoms, 32 k-points, light settings) on 16 vCPUs, summing to 5.0 min.", "r²SCAN+U+rVV10 single point, 4 runs (12 atoms, 18 k-points, light settings): from 18 s to 28 s (spin-polarised) on 4 vCPUs (Intel Xeon), summing to 1.7 min.", "r²SCAN+U+rVV10 search for the lowest filling of the orbitals, 3 runs (12 atoms, spin-polarised, light settings): from 36 s (12 k-points) to 2.7 min (8 k-points) on 4 vCPUs (Intel Xeon), summing to 5.9 min.", "r²SCAN+U+rVV10 relaxation, 6 runs (spin-polarised): from 13 s (12 atoms, 120 k-points, 2 steps) to 71 s (24 atoms, 60 k-points, 2 steps) on 16 vCPUs, summing to 3.9 min.", "r²SCAN+U+rVV10 single point with band energies, 4 runs (12 atoms, spin-polarised): from 6 s (18 k-points, bands at 20 k-points) to 50 s (120 k-points, bands at 136 k-points) on 16 vCPUs, summing to 1.7 min.", "r²SCAN+U+rVV10+SOC single point with band energies (12 atoms, 18 k-points, bands at 20 k-points): 37 s on 16 vCPUs (Intel Xeon).", "Together these used 3.5 vCPU-hours."]}}